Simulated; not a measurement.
{"formula": "Ba2AlSbSe5", "space_group": "Cmc2_1", "property": "lattice thermal conductivity", "of": {"temperature_K": 600}, "method": {"name": "the phonons' Boltzmann equation with three-phonon, four-phonon and isotope scattering, and wave-like tunnelling between branches, on forces from r²SCAN+rVV10", "program": "The DFT code, phono3py 4.13 and FourPhonon 1.3, with our own scripts for the force constants", "known_error": "In our tests near 300 K, some in PBEsol, crystals that were too anharmonic for this method or had imaginary modes came out at 0.3 to 4 times the measured value."}, "notes": ["The crystal is taken as perfectly ordered, and any mixing of its elements on one kind of site, as in a solid solution, would usually lower the conductivity, and greatly if their masses differ widely.", "An element's sites are numbered in the order in which the structure lists them.", "Wavevectors q are in the reciprocal axes of the conventional cell.", "The values leave out spin–orbit coupling.", "The remaining notes are on the crystal's structure and ground state.", "The gap in r²SCAN+rVV10 is typically 20 to 30% too narrow, by our tests."], "caution": "Some of these results are doubtful; see the notes after them.", "values": {"conductivity_W_per_m_K": null}, "structure": {"cell": {"a": 4.199, "b": 18.597, "c": 13.451}, "sites": [["Ba", "4a", 0, 0.1157, 0], ["Ba", "4a", 0, 0.1297, 0.3587], ["Al", "4a", 0, 0.4472, 0.2663], ["Sb", "4a", 0, 0.2039, 0.6548], ["Se", "4a", 0, 0.0251, 0.6747], ["Se", "4a", 0, 0.291, 0.0149], ["Se", "4a", 0, 0.3207, 0.3102], ["Se", "4a", 0, 0.3435, 0.6776], ["Se", "4a", 0, 0.494, 0.9211]], "relaxed_in": "r²SCAN+rVV10", "starting_structure": "a calculated one from the Alexandria database"}, "ground_state": {"method": "r²SCAN+rVV10", "program": "dft", "energy_above_hull_meV_per_atom": 13, "magnetic_order": "none"}, "notes_on_the_results": {"notes": ["The conductivity isn't settled, since at 600 K the calculated widths of its phonons are on average 13.1% of their frequencies, and we trust this perturbation theory only up to 8%. Without four-phonon scattering, whose calculated rates are unsure once they are so high, the mean width would be 7.7%. The fitted force constants give no imaginary phonon.", "The solution itself came to 0.52 W/(m K), as a mean over directions. That and the figures below may be far off, and count as no values. In our tests, crystals that were too anharmonic mostly came out at 0.4 to 0.9 times their measured conductivities, but CuI at 4 times. The force constants were fitted to the forces in 78 randomly displaced supercells, with Born charges found by perturbation theory with r²SCAN.", "By direction, the solution came to 0.88 W/(m K) along a, 0.32 along b and 0.37 along c.", "The heat capacity is 1.40 MJ/(m³ K). In displacements as large as classical thermal motion's, the cubic forces are 28% of the harmonic ones. The strongest bonds set that figure, which says little of a loosely held atom. Over all the modes, most of which carry little heat, the phonons' widths are on average 13.1% of their frequencies, and would be 7.7% without four-phonon scattering. Four-phonon collisions make 25% of the scattering of those that carry the heat.", "Half of the heat is carried by phonons below 35 cm⁻¹, and nine tenths below 194, in a spectrum that reaches 391 and whose widest gap runs from 212 to 261. Half is carried by free paths of over 3.4 nm, in modes that hold 1.5% of the heat capacity. Half is carried by phonons that are faster than 1.6 km/s, and half by those that live longer than 2.1 ps. These medians follow whichever modes still carry the heat, so more scattering can raise them. Those figures are of the mean over directions. In the worst one, half of the heat is carried by modes that hold 0.15% of the heat capacity, and the carriers' velocities have a median component that way of 1.2 km/s, and their lifetimes a median of 4.6 ps. In the best, those are 1.7%, 1.5 km/s and 1.7 ps.", "By frequency, in steps of 50 cm⁻¹ from zero, the shares of the heat are 65, 19, 5, 2, 1 and 4%, with 4% above 300. By branch, counted from the lowest at each wavevector, the first 6 carry 27, 16, 12, 5, 3 and 1%, and the other 48 together 36%.", "These are the 8 modes with the largest shares of the heat on this mesh of 390 wavevectors, each with its number of equivalent wavevectors, its frequency, speed and lifetime, and their joint share: branch 1 at q = (1/13, 0, 1/5), ×4, 15 cm⁻¹, 2.0 km/s, 17 ps, 3.4%; branch 1 at q = (1/13, 1/3, 1/5), ×8, 18 cm⁻¹, 2.0 km/s, 7.1 ps, 2.6%; branch 3 at q = (0, 1/3, 0), ×2, 19 cm⁻¹, 3.0 km/s, 9.2 ps, 2.5%; branch 1 at q = (1/13, 0, 0), ×2, 14 cm⁻¹, 2.3 km/s, 13 ps, 2.1%; branch 3 at q = (0, 0, 1/5), ×2, 16 cm⁻¹, 3.1 km/s, 9.2 ps, 2.0%; branch 2 at q = (1/13, 0, 0), ×2, 16 cm⁻¹, 2.6 km/s, 8.4 ps, 1.8%; branch 2 at q = (1/13, 0, 1/5), ×4, 16 cm⁻¹, 2.1 km/s, 7.7 ps, 1.7%; branch 2 at q = (1/13, 1/3, 1/5), ×8, 20 cm⁻¹, 1.9 km/s, 4.7 ps, 1.6%. The modes nearest Γ also stand for the longer waves that the mesh misses, so their shares, and those of the lowest frequencies, depend on the mesh. The four-phonon rates are sampled at random, so the lifetime and share of a mode that is scattered mostly that way can be far off.", "It would be 23% higher without four-phonon scattering, the same with one isotope of each element, and 1% lower by relaxation times, which treat every collision as resisting the flow. Tunnelling between modes gives 50% of it, or 0.26 W/(m K), which is left out of the shares of the heat above. Our own correction for the longest sound waves, which phono3py's mesh samples poorly, gives 6% of the conductivity. In grains of 100 nm, whose walls scatter every phonon, it is 0.50 W/(m K), or 96% as much. That includes 0.26 W/(m K) of tunnelling, which was calculated again with the walls' scattering added to the modes' widths. Of the heat in those grains, tunnelling aside, half is carried below 38 cm⁻¹ and nine tenths below 202, and the lowest three branches carry 51%. With tunnelling, the conductivity within such a grain is 0.84 W/(m K) along a, 0.30 along b and 0.35 along c. Tunnelling isn't calculated again for the mean values without four-phonon scattering and with one isotope of each element, but is held at 0.26 W/(m K).", "By the fitted force constants, the lowest optical mode at Γ is 27 cm⁻¹, with 73% of its kinetic energy on Se (41% on Se1 and 13% on Se4) and 16% on Sb; and the lowest mode of the waves that double the cell, at q = (0, 0, 1/2), is 21 cm⁻¹, moving the atoms mostly along b, with 52% of its kinetic energy on Se (15% on Se1 and 11% on Se4), 29% on Ba (15% on Ba2 and 14% on Ba1) and 16% on Sb. Under 40 cm⁻¹ the fit can be off by tens of cm⁻¹, and can hide a weak instability. A mode can be low because its atoms are heavy, so these shares needn't show which atom is held most loosely.", "At 600 K its phonons are strongly damped. Heat then also shifts their frequencies, which is left out, and can change the value by a third or more.", "A separate calculation of its harmonic spectrum, by frozen waves, found no imaginary mode at its own wavevectors."]}, "run_times": {"this_property": ["Drawing of randomly displaced supercells: 2 s on 4 vCPUs (AMD EPYC).", "r²SCAN+rVV10 single point, 82 runs: from 14 s (90 atoms, 2 k-points) to 2.4 min (90 atoms, 2×2×2 k-mesh) on 16 vCPUs, summing to 57 min.", "r²SCAN DFPT permittivity and Born charges with their ground state (18 atoms, 40 k-points, further k-points of its own for the field's response): 2.3 min on 16 vCPUs (Intel Xeon).", "phono3py and FourPhonon, phonon Boltzmann transport with three-phonon scattering and randomly sampled four-phonon processes, after a fit of force constants to given forces (18 atoms, 390 three-phonon q-points): 3.8 min on 16 vCPUs (AMD EPYC).", "Together these used 17 vCPU-hours."]}}